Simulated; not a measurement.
{"formula": "KNaGeF6", "space_group": "Pnma", "property": "dielectric response", "method": {"name": "r²SCAN perturbation theory, at 0 K", "program": "dft", "known_error": "In our tests against measurements, in r²SCAN, electronic permittivities of main-group and closed-shell compounds were typically 4% too high (65 crystals)."}, "notes": ["The indices and the reflectance, at normal incidence, hold well below the gap and above the vibrations, and the polarisability is by Clausius and Mossotti's relation. A single permittivity is a mean over directions, and the single index and the reflectance follow from the mean electronic permittivity. The principal indices are listed lowest first, and the birefringence is their spread.", "Tensors have x along a and y in the plane of a and b, and a Born tensor is that of the atom at its site's listed position, with a row for each direction of the field. An element's sites are numbered in the structure's order.", "The listed frequencies are harmonic, at Γ and transverse, with each degenerate set given once, and a negative one is imaginary. Stability away from Γ wasn't calculated.", "The remaining notes are on the crystal's structure and ground state.", "The gap of a halide in r²SCAN is typically 25 to 35% too narrow, by our tests."], "values": {"static_permittivity": null, "electronic_permittivity": 1.89, "ionic_permittivity": null, "refractive_index": 1.38, "principal_refractive_indices": [1.37, 1.376, 1.379], "birefringence": 0.009, "reflectance_below_the_gap": 0.025, "electronic_polarisability_Å3_per_formula_unit": 7.02, "static_permittivity_tensor": null, "electronic_permittivity_tensor": [[1.89, 0, 0], [0, 1.9, 0], [0, 0, 1.88]], "born_charges_e": [{"site": "K", "mean": 1.2, "tensor": [[1.2, 0, -0.04], [0, 1.17, 0], [-0.03, 0, 1.22]]}, {"site": "Na", "mean": 1.09, "tensor": [[1.07, 0, 0], [0, 1.14, 0], [-0.04, 0, 1.05]]}, {"site": "Ge", "mean": 3.37, "tensor": [[3.41, 0, 0.04], [0, 3.42, 0], [0.08, 0, 3.28]]}, {"site": "F1", "mean": -0.96, "tensor": [[-1.03, 0, -0.32], [0, -0.78, 0], [-0.32, 0, -1.07]]}, {"site": "F2", "mean": -0.94, "tensor": [[-0.95, 0, -0.34], [0, -0.76, 0], [-0.32, 0, -1.11]]}, {"site": "F3", "mean": -0.94, "tensor": [[-0.92, -0.25, 0.14], [-0.26, -1.06, 0.2], [0.15, 0.19, -0.84]]}, {"site": "F4", "mean": -0.94, "tensor": [[-0.93, -0.19, -0.14], [-0.18, -1.04, -0.14], [-0.13, -0.13, -0.84]]}], "infrared_active_frequencies_cm-1": [29, 55, 61, 64, 74, 95, 118, 129, 130, 140, 148, 153, 161, 171, 175, 181, 206, 213, 218, 223, 310, 313, 321, 333, 339, 340, 344, 344, 346, 376, 487, 493, 505, 583, 592, 605, 610, 615, 630, 645], "permittivity_that_each_adds": null, "other_optical_frequencies_cm-1": [-58, -55, -21, 40, 48, 51, 51, 52, 67, 70, 75, 82, 85, 86, 111, 114, 114, 115, 117, 125, 131, 135, 138, 140, 144, 153, 163, 177, 195, 208, 208, 218, 219, 219, 223, 226, 228, 307, 314, 321, 321, 325, 333, 336, 338, 348, 352, 356, 358, 365, 374, 479, 480, 481, 484, 490, 582, 600, 606, 612, 615, 618, 624, 632, 660], "highest_polar_longitudinal_frequency_cm-1": 663}, "structure": {"cell": {"a": 9.57, "b": 5.539, "c": 9.686}, "sites": [["K", "4c", 0.0226, 0.25, 0.1733], ["Na", "4c", 0.3718, 0.25, 0.9565], ["Ge", "4c", 0.2321, 0.25, 0.5818], ["F", "4c", 0.1028, 0.25, 0.4429], ["F", "4c", 0.3579, 0.25, 0.7197], ["F", "8d", 0.132, 0.0155, 0.6617], ["F", "8d", 0.1718, 0.5192, 0.9908]], "relaxed_in": "r²SCAN", "starting_structure": "a calculated one from the Materials Cloud three-dimensional crystals database, as copied in the data set Massive Atomic Diversity"}, "ground_state": {"method": "r²SCAN", "program": "dft", "energy_above_hull_meV_per_atom": 13, "magnetic_order": "none"}, "notes_on_the_results": {"notes": ["The static permittivity is too unsure to count as a result. A vibration at Γ is imaginary, at 58i cm⁻¹, so in r²SCAN the crystal would distort, unless zero-point motion or heat holds it. The ions' response holds only at a minimum. Moving the atoms along the vibration at 58i cm⁻¹ would lower the space group to P2_1/c. As calculated, the static permittivity would be 6.79 along a, 15.3 along b and 4.34 along c, with a mean of 8.82.", "The lowest optical vibration's kinetic energy is 94% F, and the highest one's 71% F and 28% Ge.", "By site, the lowest vibration's kinetic energy is 36% F1, 32% F3, 13% F4 and 12% F2.", "The structure's symmetry forbids piezoelectricity."]}, "run_times": {"this_property": ["r²SCAN DFPT Γ-point phonons, permittivity and Born charges with their ground state (36 atoms, 16 k-points): 30 min on 16 vCPUs (Intel Xeon)."]}}